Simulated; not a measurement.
{"formula": "Tl2Cr2AsS6", "space_group": "C2/m", "property": "band gap", "method": {"name": "HSE06, without phonons or spin–orbit coupling, but for the values that name the coupling", "program": "dft", "known_error": "In our tests on 44 magnetic insulators of 3d metals, HSE06 missed the measured gap, mostly an edge of absorption, by 0.7 eV on average, and was usually too wide."}, "notes": ["Whether the gap is direct is judged in the zone of the magnetic cell, which is twice as large as the crystal's primitive cell and folds its bands.", "HSE06 can open a false gap in a magnetic chalcogenide, pnictide or intermetallic compound of V, Cr, Fe, Co or Ni that is really a metal, or make a real gap far too wide: in one of our tests three times the measured one.", "That is with the moments along c, and is only an estimate, since a magnet's band edges may be other states in the two methods.", "The remaining notes are on the crystal's structure and ground state.", "r²SCAN can choose the wrong magnetic order, or give one to a crystal that really has none."], "caution": "The crystal's structure or ground state is in some doubt; see the notes after the results.", "values": {"band_gap_eV": 0.86, "gap_type": "indirect", "least_direct_gap_eV": 1.04, "band_gap_with_spin_orbit_eV": 0.83}, "structure": {"cell": {"a": 6.168, "b": 10.675, "c": 7.711, "beta": 105.09}, "sites": [["Tl", "4g", 0, 0.165, 0], ["Cr", "4h", 0, 0.3324, 0.5], ["As", "2c", 0, 0, 0.5], ["S", "4i", 0.2861, 0, 0.3258], ["S", "8j", 0.2279, 0.1696, 0.6745]], "relaxed_in": "r²SCAN", "starting_structure": "a calculated one from the Alexandria database"}, "ground_state": {"method": "r²SCAN", "program": "dft", "energy_above_hull_meV_per_atom": 22, "band_gap_eV": 0.64, "band_gap_with_spin_orbit_eV": 0.61, "magnetic_order": "antiferromagnetic", "kind_of_order_is_decided_in_this_method": false}, "notes_on_the_results": {"notes": ["The gap with spin–orbit coupling is HSE06's, less the 0.03 eV that the coupling takes from the gap in r²SCAN on this structure.", "The remaining notes are on the crystal's structure and ground state.", "The magnetic order is undecided, since the lowest states are too close to rank with confidence.", "The gap depends on the order: in r²SCAN and on the same k-points, another state, with a net moment of 5.0 μB per formula unit, has a gap that is 0.21 eV narrower."]}, "run_times": {"this_property": ["HSE06 single point with band energies, 2 runs (22 atoms, 16 k-points, bands at 6 k-points, spin-polarised): 33 to 42 s each on 16 vCPUs (AMD EPYC).", "PBEsol+U single point, 6 runs (22 atoms, 9 k-points, spin-polarised): 13 to 34 s each on 4 vCPUs (Intel Xeon), summing to 2.3 min.", "PBEsol+U search for the lowest filling of the orbitals (22 atoms, 9 k-points, spin-polarised, light settings): 38 s on 4 vCPUs (Intel Xeon).", "Together these used 32 vCPU-minutes."]}}